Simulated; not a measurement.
{"formula": "La4BiSbS2", "space_group": "P2/m", "property": "Mössbauer parameters", "of": {"nucleus": "121Sb"}, "method": {"name": "r²SCAN+rVV10", "program": "dft", "known_error": "In our tests its isomer shifts missed 16 measured ones by 0.5 mm/s on average, and its quadrupole couplings missed 83 measured ones of various elements, three of them Sb's, by 10% in the median."}, "notes": ["The parameters are for atoms at rest. Velocities are for the γ ray of 37.13 keV. The coupling is eQVzz, for the ground level's tabulated quadrupole moment Q of −543 mb (Stone, IAEA, INDC(NDS)-0833, 2021).", "The isomer shift is against InSb, from the density at the nucleus by a straight line that is fitted to the measured shifts of 16 sites. In our tests that line put InSb itself at +0.47 mm/s, and not at zero. How well it ranks similar crystals hasn't been tested.", "Spin–orbit coupling is left out, which can move the gradients at and beside Bi and Sb. In our tests it moved some heavy elements' by next to nothing, and Bi's in Bi₂Se₃ by over half."], "values": {"sites": {"Sb": {"isomer_shift_mm_per_s": 1.16, "quadrupole_coupling_mm_per_s": -0.75, "Vzz_1e21_V_per_m2": 1.71, "asymmetry": 0.11, "Vzz_axis": "at 48° to its shortest bond (to La)"}}}, "structure": {"cell": {"a": 7.6, "b": 4.41, "c": 7.644, "beta": 109.61}, "sites": [["La", "2m", 0.2718, 0, 0.7545], ["La", "2n", 0.2741, 0.5, 0.2607], ["Bi", "1a", 0, 0, 0], ["Sb", "1f", 0, 0.5, 0.5], ["S", "1e", 0.5, 0.5, 0], ["S", "1g", 0.5, 0, 0.5]], "relaxed_in": "r²SCAN+rVV10", "starting_structure": "a calculated one from the Alexandria database"}, "ground_state": {"method": "r²SCAN+rVV10", "program": "dft", "energy_above_hull_meV_per_atom": 53, "magnetic_order": "none"}, "notes_on_the_results": {"notes": ["By Löwdin's projections, Sb's valence shell holds 1.51 s and 3.86 p electrons, of which the p orbital along the axis of Vzz holds 1.28 electrons, and the two across it 1.29 each on average. These counts move charge from anions to cations, so they compare only between sites with like neighbours, and to about 0.03 electron. In our tests an imbalance of under 0.2 electron followed the gradient poorly. In a few test crystals an s electron was worth about −19 mm/s of shift, and a p electron +1."]}, "run_times": {"this_property": ["r²SCAN+rVV10 single point with electric field gradients, 2 runs (8 atoms): 21 s (768 k-points) and 22 s (1,760 k-points) on 16 vCPUs (AMD EPYC).", "r²SCAN+rVV10 single point (8 atoms, 384 k-points): 17 s on 16 vCPUs (AMD EPYC).", "Together these used 16 vCPU-minutes."]}}